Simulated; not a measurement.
{"formula": "Ag3BiTe4", "space_group": "C2/m", "property": "phonon spectrum", "method": {"name": "harmonic phonons by finite displacements in r²SCAN+rVV10", "program": "Our DFT code for the forces and phonopy 4.13 for the interpolation, with our own scripts for the force constants and sums", "known_error": "In our tests of r²SCAN, 11 of 136 crystals with a measured structure had an imaginary mode, and in 7 crystals whose lowest mode was at 20i to 73i cm⁻¹, VASP's lay within 9 cm⁻¹ of it."}, "notes": ["The electrons are smeared by 0.15 eV, which weakens any anomaly that comes from the Fermi surface.", "The zone's boundary is listed only where a wave doubles the cell.", "The k-points can move a metal's low modes far: in our tests a denser mesh raised one by half in one metal, and made a large imaginary one real in another.", "A negative frequency is an imaginary one.", "Wavevectors q are in the reciprocal axes of the conventional cell.", "The vibrations are calculated without spin–orbit coupling, which can shift them with such heavy atoms."], "caution": "Some of these results are doubtful; see the notes after them.", "values": {"has_imaginary_modes": null, "highest_frequency_cm-1": 164, "optical_frequencies_at_gamma_cm-1": [-11, 29, 33, 39, 52, 57, 76, 76, 81, 90, 92, 99, 103, 109, 113, 116, 116, 131, 136, 157, 160], "frequencies_at_zone_boundary_cm-1": {"q = (1, 0, 0)": [23, 26, 28, 34, 39, 43, 49, 50, 56, 71, 78, 80, 93, 96, 100, 102, 103, 108, 115, 117, 127, 130, 156, 160], "q = (1/2, 1/2, 0)": [24, 31, 33, 40, 45, 53, 56, 57, 62, 63, 69, 70, 81, 86, 91, 91, 106, 108, 117, 118, 125, 147, 159, 160], "q = (1, 0, 1/2)": [28, 32, 32, 40, 42, 42, 49, 51, 57, 74, 81, 86, 95, 99, 102, 103, 104, 106, 117, 120, 129, 133, 162, 164], "q = (1/2, 1/2, 1/2)": [33, 37, 41, 45, 49, 53, 57, 58, 63, 66, 69, 81, 86, 87, 100, 100, 108, 110, 118, 122, 122, 147, 158, 159], "q = (0, 0, 1/2)": [37, 38, 39, 45, 51, 52, 52, 54, 63, 73, 83, 83, 96, 97, 97, 100, 101, 110, 116, 116, 129, 132, 160, 164]}, "dispersion_cm-1": {"(ζ, 0, 0)": {"ζ = 0": [-11, 0, 0, 0, 29, 33, 39, 52, 57, 76, 76, 81, 90, 92, 99, 103, 109, 113, 116, 116, 131, 136, 157, 160], "ζ = 1/4*": [11, 12, 27, 28, 30, 33, 39, 52, 59, 74, 79, 81, 91, 92, 99, 100, 103, 112, 113, 115, 126, 142, 157, 160], "ζ = 1/2*": [19, 21, 27, 32, 39, 46, 50, 52, 65, 73, 78, 81, 91, 95, 95, 100, 101, 105, 110, 114, 123, 144, 156, 160], "ζ = 3/4*": [23, 25, 27, 32, 39, 48, 50, 53, 62, 71, 76, 80, 93, 97, 100, 100, 101, 108, 108, 115, 123, 139, 156, 160], "ζ = 1": [23, 26, 28, 34, 39, 43, 49, 50, 56, 71, 78, 80, 93, 96, 100, 102, 103, 108, 115, 117, 127, 130, 156, 160]}, "(0, ζ, 0)": {"ζ = 0": [-11, 0, 0, 0, 29, 33, 39, 52, 57, 76, 76, 81, 90, 92, 99, 103, 109, 113, 116, 116, 131, 136, 157, 160], "ζ = 1/4*": [-12, 5, 25, 30, 37, 39, 44, 50, 56, 67, 74, 76, 79, 92, 100, 106, 110, 111, 114, 118, 131, 138, 158, 160], "ζ = 5/12*": [-16, 19, 33, 34, 42, 47, 48, 55, 56, 58, 68, 70, 82, 95, 96, 99, 107, 114, 117, 120, 131, 139, 159, 159], "ζ = 1/2*": [-14, 23, 32, 35, 46, 46, 51, 55, 58, 59, 66, 68, 85, 92, 96, 98, 105, 114, 118, 120, 130, 138, 159, 160], "ζ = 3/4*": [22, 32, 35, 35, 39, 41, 52, 54, 55, 64, 72, 78, 83, 96, 97, 99, 105, 111, 116, 118, 129, 134, 157, 160], "ζ = 1": [23, 26, 28, 34, 39, 43, 49, 50, 56, 71, 78, 80, 93, 96, 100, 102, 103, 108, 115, 117, 127, 130, 156, 160]}, "(0, 0, ζ)": {"ζ = 0": [-11, 0, 0, 0, 29, 33, 39, 52, 57, 76, 76, 81, 90, 92, 99, 103, 109, 113, 116, 116, 131, 136, 157, 160], "ζ = 1/12*": [-16, 8, 20, 20, 32, 38, 41, 52, 57, 75, 77, 80, 91, 93, 99, 102, 109, 111, 115, 116, 131, 136, 157, 160], "ζ = 1/8*": [-16, 12, 27, 28, 35, 43, 43, 52, 56, 74, 77, 78, 91, 95, 99, 102, 109, 110, 114, 116, 130, 136, 157, 161], "ζ = 1/4*": [13, 24, 38, 44, 48, 51, 53, 54, 64, 66, 71, 84, 93, 98, 99, 102, 104, 108, 111, 116, 130, 135, 158, 162], "ζ = 3/8*": [33, 34, 42, 45, 47, 50, 58, 59, 60, 67, 81, 88, 92, 96, 98, 99, 102, 109, 114, 116, 129, 133, 159, 164], "ζ = 1/2": [37, 38, 39, 45, 51, 52, 52, 54, 63, 73, 83, 83, 96, 97, 97, 100, 101, 110, 116, 116, 129, 132, 160, 164]}}, "density_of_states": {"bin_width_cm-1": 10, "percent_of_modes": [0, 1, 3, 9, 10, 12, 6, 5, 6, 12, 9, 9, 4, 2, 3, 5, 3], "percent_imaginary": 0.2}, "mean_frequency_cm-1": null, "zero_point_energy_meV_per_atom": null, "vibrational_entropy_J_per_K_mol_atoms": null, "isochoric_heat_capacity_J_per_K_mol_atoms": null}, "structure": {"cell": {"a": 11.751, "b": 8.453, "c": 4.378, "beta": 89.91}, "sites": [["Ag", "2a", 0, 0, 0], ["Ag", "4f", 0.25, 0.25, 0.5], ["Bi", "2b", 0, 0.5, 0], ["Te", "4h", 0, 0.2375, 0.5], ["Te", "4i", 0.24, 0, 0.9053]], "relaxed_in": "r²SCAN+rVV10", "starting_structure": "a calculated one from the Alexandria database"}, "ground_state": {"method": "r²SCAN+rVV10", "program": "our DFT code", "energy_above_hull_meV_per_atom": 42, "magnetic_order": "none"}, "notes_on_the_results": {"notes": ["The force constants are from frozen waves at 6 distinct wavevectors, on a superlattice that is at least 8 Å across. The softest waves were calculated again with more k-points. One more wave was calculated, where the interpolation was imaginary. 2 further waves were calculated apart, and the interpolation doesn't use them.", "It isn't settled whether any mode is imaginary. The lowest calculated mode is 17i cm⁻¹ at q = (0, 0, 1/6). That mode's stiffness is within the calculation's noise of zero. It has 79% of its kinetic energy on Te and 19% on Ag. Te moves furthest.", "The sums over the modes don't count as values, since they need every mode to be real, which is in doubt. With every imaginary mode, which is 0.2% of all, taken as a real one of the same size, the sums over the zone give a mean frequency of 85 cm⁻¹, a zero-point energy of 15.7 meV per atom, and at 298 K an entropy of 50.5 and a heat capacity of 24.5 J/(K·mol of atoms). The lowest gap in the spectrum runs from 147 to 156 cm⁻¹.", "The dispersion's lines are in the reciprocal axes of the conventional cell, and run from Γ up to the wave that doubles the primitive cell. A point with * is interpolated, which is least sure for the lowest branches, and can make a real mode imaginary. On a superlattice under 10 Å across, a low mode with * can be off by half or more, as one was in our test of HfVGe. Here the interpolation may well make the lowest modes too soft."]}, "run_times": {"this_property": ["Our DFT code, r²SCAN+rVV10 single point, 131 runs: from 20 s (8 atoms, 432 k-points) to 14 min (48 atoms, 192 k-points) on 16 vCPUs (AMD EPYC), summing to 5.2 h.", "Our DFT code, r²SCAN+rVV10 single point (48 atoms, 192 k-points): 8.9 min on 32 vCPUs (AMD EPYC).", "phonopy, phonon spectrum and thermal properties from given force constants (8 atoms): 1 s on 4 vCPUs (Intel Xeon).", "phonopy, phonon density of states from given force constants (8 atoms): 2 s on 4 vCPUs (AMD EPYC).", "phonopy, phonon dispersion from given force constants (8 atoms): 2 s on 4 vCPUs (AMD EPYC).", "Together these used 88 vCPU-hours."]}}